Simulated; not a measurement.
{"formula": "Ni2ZnP2", "space_group": "C2/m", "property": "band gap", "method": {"name": "HSE06, without phonons or spin–orbit coupling", "program": "dft", "known_error": "In our tests HSE06 closed several narrow gaps, of up to 0.3 eV, and an optical one of 0.75 eV. A zero can also be false where the real crystal has a lower symmetry."}, "structure": {"cell": {"a": 5.095, "b": 6.08, "c": 4.473, "beta": 110.75}, "sites": [["Ni", "4g", 0, 0.2057, 0], ["Zn", "2c", 0, 0, 0.5], ["P", "4i", 0.3864, 0, 0.2379]], "relaxed_in": "r²SCAN", "starting_structure": "a calculated one from the Alexandria database"}, "values": {"band_gap_eV": 0.0}, "ground_state": {"method": "r²SCAN", "program": "dft", "energy_above_hull_meV_per_atom": 99, "band_gap_eV": 0.0, "magnetic_order": "none"}, "run_times": {"this_property": ["HSE06 single point with band energies (5 atoms, 245 k-points, bands at 7 k-points): 13 s on 16 vCPUs (AMD EPYC)."]}}